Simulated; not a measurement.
{"material": "amorphous Ga₀.₆Ti₀.₄O₁.₇ on 4H-SiC", "family": "amorphous insulators on GaN and silicon carbide", "design": {"channel": "4H-SiC", "host": "Ga", "guest": "Ti", "share": 0.4, "nitrogen": 0}, "what": "one periodic stack of amorphous Ga₀.₆Ti₀.₄O₁.₇ and 4H-SiC(0001), with two interfaces", "formula": "Ga24Ti16C120H24O80Si120", "method": "Quenched from the melt with the learned potential PET-MAD, and partly relaxed in r²SCAN with the channel's inner planes held. The barriers use this stack's line-up, HSE06 edges for the channel, and dielectric-dependent PBE0 edges for the vibrating glass. The channel is two mirrored halves, whose backs are capped with hydrogen and face each other across a gap.", "check_against_measurements": {"summary": "Barriers for holes were compared with 18 photoemission values from three groups, mostly of simple oxides on GaN. A change of insulator within one group's values was 0.63 eV off, against 1.03 eV for predicting no change, but among the metal oxides alone it was hardly better than predicting no change. Barriers for electrons failed the same check (1.6 eV off, no better than no change), and oxynitrides, the interface's own dipole and the other properties are unchecked.", "properties": {"barrier for holes": {"bar": "missed, with an error in a change of 0.63 eV, where 0.5 was allowed and predicting no change gives 1.03", "least_change_taken_as_resolved": "0.65 eV"}}, "failed": {"barrier for electrons": "an error in a change of 1.63 eV, against a bar of 0.50 and 1.60 for predicting no change"}}, "known_limit": "Against 12 measured cases on GaN and SiC, ten of this method's conduction edges were within about 0.8 eV, as often high as low. MgO's was about 3 eV too low, and that of an oxide of Al and Ti 1.5 eV too high. So a change in the barrier for electrons between insulators was no better than predicting none.", "caveats": ["By our own rule, a cell is partly crystallised if its cations' strongest Bragg peak is over half a perfect crystal's. Glassy ones have 0.15 to 0.4 of it, and some lie between.", "The hybrid's gaps of these glasses can miss those of real films by about 2 eV either way. Silica's is 9.9 eV against a measured 8.9 (Afanas'ev and Stesmans, 2000), and MgO's barriers on GaN are 2.3 eV for holes and 0.1 for electrons, against a measured 1.2 and 2.8 (Supardan and colleagues, 2019)."], "quench_ps": 13.8, "partly_crystallised": false, "strongest_bragg_peak_of_the_cations": 0.238, "barriers_ev": {"electrons": 0.182, "holes": 2.246}, "r2scan_gap_at_one_k_point_ev": 2.093, "largest_force_left_ev_angstrom": 0.124, "structure_from_learned_potential": {"lattice_angstrom": [[9.228, 5.328, 0.0], [-9.228, 5.328, 0.0], [0.0, 0.0, 45.223]], "sites_fractional": [["Si", 0.0002, 0.5022, 0.6043], ["Si", 0.1657, 0.8312, 0.6052], ["Si", 0.0026, 0.9974, 0.6058], ["Si", 0.1681, 0.336, 0.6063], ["Si", 0.3319, 0.665, 0.6068], ["Si", 0.335, 0.1703, 0.6062], ["Si", 0.5055, 0.5046, 0.6059], ["Si", 0.6665, 0.8341, 0.6063], ["Si", 0.4931, 0.9989, 0.6096], ["Si", 0.6709, 0.3394, 0.6049], ["Si", 0.8348, 0.6696, 0.6044], ["Si", 0.8362, 0.1664, 0.6074], ["C", 0.1681, 0.6668, 0.5913], ["C", 0.3325, 0.0017, 0.5928], ["C", 0.1675, 0.1683, 0.5927], ["C", 0.336, 0.5009, 0.5924], ["C", 0.4991, 0.8356, 0.5939], ["C", 0.5019, 0.3355, 0.592], ["C", 0.6684, 0.6698, 0.5911], ["C", 0.835, 0.9999, 0.5929], ["C", 0.6657, 0.1656, 0.5945], ["C", 0.8348, 0.503, 0.5909], ["C", 0.0015, 0.8329, 0.5909], ["C", 0.0005, 0.3337, 0.5922], ["Si", 0.1671, 0.6667, 0.5501], ["Si", 0.3336, 0.0004, 0.5508], ["Si", 0.1668, 0.167, 0.5506], ["Si", 0.3338, 0.5002, 0.5506], ["Si", 0.4996, 0.8341, 0.5512], ["Si", 0.5001, 0.3337, 0.5503], ["Si", 0.6667, 0.6673, 0.55], ["Si", 0.8335, 0.9999, 0.5507], ["Si", 0.6659, 0.1656, 0.5514], ["Si", 0.8335, 0.5006, 0.5497], ["Si", 0.0002, 0.8333, 0.5498], ["Si", 1.0, 0.3331, 0.5505], ["C", 0.1667, 0.5, 0.5365], ["C", 0.3333, 0.8333, 0.5365], ["C", 0.1667, 1.0, 0.5365], ["C", 0.3333, 0.3333, 0.5365], ["C", 0.5, 0.6667, 0.5365], ["C", 0.5, 0.1667, 0.5365], ["C", 0.6667, 0.5, 0.5365], ["C", 0.8333, 0.8333, 0.5365], ["C", 0.6667, 1.0, 0.5365], ["C", 0.8333, 0.3333, 0.5365], ["C", 0.0, 0.6667, 0.5365], ["C", 0.0, 0.1667, 0.5365], ["Si", 0.1667, 0.5, 0.4946], ["Si", 0.3333, 0.8333, 0.4946], ["Si", 0.1667, 1.0, 0.4946], ["Si", 0.3333, 0.3333, 0.4946], ["Si", 0.5, 0.6667, 0.4946], ["Si", 0.5, 0.1667, 0.4946], ["Si", 0.6667, 0.5, 0.4946], ["Si", 0.8333, 0.8333, 0.4946], ["Si", 0.6667, 1.0, 0.4946], ["Si", 0.8333, 0.3333, 0.4946], ["Si", 0.0, 0.6667, 0.4946], ["Si", 0.0, 0.1667, 0.4946], ["C", 0.1667, 0.6667, 0.4807], ["C", 0.3333, 0.0, 0.4807], ["C", 0.1667, 0.1667, 0.4807], ["C", 0.3333, 0.5, 0.4807], ["C", 0.5, 0.8333, 0.4807], ["C", 0.5, 0.3333, 0.4807], ["C", 0.6667, 0.6667, 0.4807], ["C", 0.8333, 0.0, 0.4807], ["C", 0.6667, 0.1667, 0.4807], ["C", 0.8333, 0.5, 0.4807], ["C", 0.0, 0.8333, 0.4807], ["C", 0.0, 0.3333, 0.4807], ["Si", 0.1667, 0.6667, 0.4389], ["Si", 0.3333, 0.0, 0.4389], ["Si", 0.1667, 0.1667, 0.4389], ["Si", 0.3333, 0.5, 0.4389], ["Si", 0.5, 0.8333, 0.4389], ["Si", 0.5, 0.3333, 0.4389], ["Si", 0.6667, 0.6667, 0.4389], ["Si", 0.8333, 0.0, 0.4389], ["Si", 0.6667, 0.1667, 0.4389], ["Si", 0.8333, 0.5, 0.4389], ["Si", 0.0, 0.8333, 0.4389], ["Si", 0.0, 0.3333, 0.4389], ["C", 1.0, 0.5, 0.4251], ["C", 0.1667, 0.8333, 0.4251], ["C", 0.0, 0.0, 0.4251], ["C", 0.1667, 0.3333, 0.4251], ["C", 0.3333, 0.6667, 0.4251], ["C", 0.3333, 0.1667, 0.4251], ["C", 0.5, 0.5, 0.4251], ["C", 0.6667, 0.8333, 0.4251], ["C", 0.5, 1.0, 0.4251], ["C", 0.6667, 0.3333, 0.4251], ["C", 0.8333, 0.6667, 0.4251], ["C", 0.8333, 0.1667, 0.4251], ["Si", 1.0, 0.5, 0.3833], ["Si", 0.1667, 0.8333, 0.3833], ["Si", 0.0, 0.0, 0.3833], ["Si", 0.1667, 0.3333, 0.3833], ["Si", 0.3333, 0.6667, 0.3833], ["Si", 0.3333, 0.1667, 0.3833], ["Si", 0.5, 0.5, 0.3833], ["Si", 0.6667, 0.8333, 0.3833], ["Si", 0.5, 1.0, 0.3833], ["Si", 0.6667, 0.3333, 0.3833], ["Si", 0.8333, 0.6667, 0.3833], ["Si", 0.8333, 0.1667, 0.3833], ["C", 0.1667, 0.6667, 0.3693], ["C", 0.3333, 0.0, 0.3693], ["C", 0.1667, 0.1667, 0.3693], ["C", 0.3333, 0.5, 0.3693], ["C", 0.5, 0.8333, 0.3693], ["C", 0.5, 0.3333, 0.3693], ["C", 0.6667, 0.6667, 0.3693], ["C", 0.8333, 0.0, 0.3693], ["C", 0.6667, 0.1667, 0.3693], ["C", 0.8333, 0.5, 0.3693], ["C", 0.0, 0.8333, 0.3693], ["C", 0.0, 0.3333, 0.3693], ["H", 0.1667, 0.6667, 0.3457], ["H", 0.3333, 0.0, 0.3457], ["H", 0.1667, 0.1667, 0.3457], ["H", 0.3333, 0.5, 0.3457], ["H", 0.5, 0.8333, 0.3457], ["H", 0.5, 0.3333, 0.3457], ["H", 0.6667, 0.6667, 0.3457], ["H", 0.8333, 0.0, 0.3457], ["H", 0.6667, 0.1667, 0.3457], ["H", 0.8333, 0.5, 0.3457], ["H", 0.0, 0.8333, 0.3457], ["H", 0.0, 0.3333, 0.3457], ["Si", 0.9957, 0.5016, 0.0006], ["Si", 0.1649, 0.8398, 0.9999], ["Si", 0.0002, 0.0031, 0.9999], ["Si", 0.1654, 0.3416, 0.9998], ["Si", 0.3367, 0.6721, 1.0], ["Si", 0.3323, 0.1697, 0.9995], ["Si", 0.4988, 0.5028, 1.0], ["Si", 0.6675, 0.8425, 0.999], ["Si", 0.4968, 0.0024, 0.9994], ["Si", 0.6647, 0.3393, 0.9994], ["Si", 0.8328, 0.6709, 0.0008], ["Si", 0.8351, 0.1728, 0.9995], ["C", 0.1666, 0.6701, 0.0124], ["C", 0.3327, 0.0047, 0.0141], ["C", 0.1662, 0.1718, 0.0129], ["C", 0.3337, 0.5044, 0.014], ["C", 0.5007, 0.8378, 0.014], ["C", 0.4979, 0.3359, 0.0137], ["C", 0.665, 0.6722, 0.0128], ["C", 0.8345, 0.005, 0.0133], ["C", 0.6664, 0.171, 0.0125], ["C", 0.8313, 0.5032, 0.0146], ["C", 0.9983, 0.8374, 0.0146], ["C", 0.9989, 0.3372, 0.0144], ["Si", 0.1668, 0.6673, 0.0551], ["Si", 0.3334, 0.001, 0.0555], ["Si", 0.1667, 0.1675, 0.0552], ["Si", 0.3335, 0.5007, 0.0557], ["Si", 0.5002, 0.834, 0.0556], ["Si", 0.4995, 0.3334, 0.0555], ["Si", 0.6662, 0.6679, 0.0552], ["Si", 0.8334, 0.0007, 0.0554], ["Si", 0.6667, 0.1675, 0.055], ["Si", 0.8329, 0.5002, 0.0559], ["Si", 0.9997, 0.8342, 0.0558], ["Si", 0.9997, 0.3338, 0.0558], ["C", 0.1667, 0.5, 0.0695], ["C", 0.3333, 0.8333, 0.0695], ["C", 0.1667, 1.0, 0.0695], ["C", 0.3333, 0.3333, 0.0695], ["C", 0.5, 0.6667, 0.0695], ["C", 0.5, 0.1667, 0.0695], ["C", 0.6667, 0.5, 0.0695], ["C", 0.8333, 0.8333, 0.0695], ["C", 0.6667, 1.0, 0.0695], ["C", 0.8333, 0.3333, 0.0695], ["C", 0.0, 0.6667, 0.0695], ["C", 0.0, 0.1667, 0.0695], ["Si", 0.1667, 0.5, 0.1114], ["Si", 0.3333, 0.8333, 0.1114], ["Si", 0.1667, 1.0, 0.1114], ["Si", 0.3333, 0.3333, 0.1114], ["Si", 0.5, 0.6667, 0.1114], ["Si", 0.5, 0.1667, 0.1114], ["Si", 0.6667, 0.5, 0.1114], ["Si", 0.8333, 0.8333, 0.1114], ["Si", 0.6667, 1.0, 0.1114], ["Si", 0.8333, 0.3333, 0.1114], ["Si", 0.0, 0.6667, 0.1114], ["Si", 0.0, 0.1667, 0.1114], ["C", 0.1667, 0.6667, 0.1253], ["C", 0.3333, 0.0, 0.1253], ["C", 0.1667, 0.1667, 0.1253], ["C", 0.3333, 0.5, 0.1253], ["C", 0.5, 0.8333, 0.1253], ["C", 0.5, 0.3333, 0.1253], ["C", 0.6667, 0.6667, 0.1253], ["C", 0.8333, 0.0, 0.1253], ["C", 0.6667, 0.1667, 0.1253], ["C", 0.8333, 0.5, 0.1253], ["C", 0.0, 0.8333, 0.1253], ["C", 0.0, 0.3333, 0.1253], ["Si", 0.1667, 0.6667, 0.167], ["Si", 0.3333, 0.0, 0.167], ["Si", 0.1667, 0.1667, 0.167], ["Si", 0.3333, 0.5, 0.167], ["Si", 0.5, 0.8333, 0.167], ["Si", 0.5, 0.3333, 0.167], ["Si", 0.6667, 0.6667, 0.167], ["Si", 0.8333, 0.0, 0.167], ["Si", 0.6667, 0.1667, 0.167], ["Si", 0.8333, 0.5, 0.167], ["Si", 0.0, 0.8333, 0.167], ["Si", 0.0, 0.3333, 0.167], ["C", 1.0, 0.5, 0.1808], ["C", 0.1667, 0.8333, 0.1808], ["C", 0.0, 0.0, 0.1808], ["C", 0.1667, 0.3333, 0.1808], ["C", 0.3333, 0.6667, 0.1808], ["C", 0.3333, 0.1667, 0.1808], ["C", 0.5, 0.5, 0.1808], ["C", 0.6667, 0.8333, 0.1808], ["C", 0.5, 1.0, 0.1808], ["C", 0.6667, 0.3333, 0.1808], ["C", 0.8333, 0.6667, 0.1808], ["C", 0.8333, 0.1667, 0.1808], ["Si", 1.0, 0.5, 0.2227], ["Si", 0.1667, 0.8333, 0.2227], ["Si", 0.0, 0.0, 0.2227], ["Si", 0.1667, 0.3333, 0.2227], ["Si", 0.3333, 0.6667, 0.2227], ["Si", 0.3333, 0.1667, 0.2227], ["Si", 0.5, 0.5, 0.2227], ["Si", 0.6667, 0.8333, 0.2227], ["Si", 0.5, 1.0, 0.2227], ["Si", 0.6667, 0.3333, 0.2227], ["Si", 0.8333, 0.6667, 0.2227], ["Si", 0.8333, 0.1667, 0.2227], ["C", 0.1667, 0.6667, 0.2366], ["C", 0.3333, 0.0, 0.2366], ["C", 0.1667, 0.1667, 0.2366], ["C", 0.3333, 0.5, 0.2366], ["C", 0.5, 0.8333, 0.2366], ["C", 0.5, 0.3333, 0.2366], ["C", 0.6667, 0.6667, 0.2366], ["C", 0.8333, 0.0, 0.2366], ["C", 0.6667, 0.1667, 0.2366], ["C", 0.8333, 0.5, 0.2366], ["C", 0.0, 0.8333, 0.2366], ["C", 0.0, 0.3333, 0.2366], ["H", 0.1667, 0.6667, 0.2603], ["H", 0.3333, 0.0, 0.2603], ["H", 0.1667, 0.1667, 0.2603], ["H", 0.3333, 0.5, 0.2603], ["H", 0.5, 0.8333, 0.2603], ["H", 0.5, 0.3333, 0.2603], ["H", 0.6667, 0.6667, 0.2603], ["H", 0.8333, 0.0, 0.2603], ["H", 0.6667, 0.1667, 0.2603], ["H", 0.8333, 0.5, 0.2603], ["H", 0.0, 0.8333, 0.2603], ["H", 0.0, 0.3333, 0.2603], ["O", 0.6027, 0.6041, 0.7008], ["O", 0.1618, 0.3084, 0.7485], ["O", 0.6796, 0.4822, 0.9134], ["O", 0.5907, 0.1732, 0.8632], ["O", 0.1232, 0.8979, 0.8066], ["O", 0.2313, 0.8028, 0.751], ["O", 0.0781, 0.1423, 0.6885], ["O", 0.8552, 0.1795, 0.963], ["O", 0.8441, 0.3652, 0.9136], ["Ti", 0.4171, 0.0132, 0.8874], ["Ga", 0.0813, 0.9898, 0.8688], ["O", 0.0148, 0.9823, 0.6414], ["Ti", 0.1174, 0.7423, 0.8875], ["O", 0.8301, 0.708, 0.8141], ["O", 0.8488, 0.796, 0.6896], ["Ga", 0.3416, 0.5109, 0.9408], ["O", 0.3297, 0.1698, 0.9623], ["Ga", 0.8025, 0.6485, 0.8542], ["Ti", 0.9299, 0.9229, 0.8046], ["O", 0.4858, 0.989, 0.9639], ["O", 0.468, 0.9967, 0.646], ["O", 0.5132, 0.8918, 0.7759], ["Ga", 0.2851, 0.6195, 0.8823], ["Ti", 0.2464, 0.3771, 0.8295], ["Ga", 0.681, 0.5841, 0.7901], ["O", 0.7872, 0.0767, 0.7059], ["O", 0.9911, 0.5033, 0.6402], ["O", 0.0987, 0.5857, 0.8711], ["O", 0.1547, 0.281, 0.8615], ["Ga", 0.2383, 0.2037, 0.7655], ["O", 0.5613, 0.969, 0.906], ["Ga", 0.1207, 0.8964, 0.7651], ["O", 0.7445, 0.1852, 0.8123], ["O", 0.9933, 0.3729, 0.686], ["Ga", 0.2848, 0.0664, 0.8189], ["O", 0.0656, 0.5171, 0.7419], ["O", 0.1651, 0.369, 0.964], ["O", 0.6934, 0.6925, 0.756], ["Ga", 0.4131, 0.9719, 0.7496], ["O", 0.2783, 0.2409, 0.8081], ["O", 0.7278, 0.4475, 0.8547], ["O", 0.1718, 0.3432, 0.6426], ["Ga", 0.5807, 0.3181, 0.7552], ["O", 0.275, 0.0474, 0.8595], ["O", 0.6826, 0.2737, 0.6889], ["Ti", 0.1951, 0.4768, 0.7605], ["O", 0.7216, 0.4736, 0.7346], ["O", 0.6668, 0.701, 0.8656], ["O", 0.4861, 0.491, 0.9635], ["Ga", 0.3176, 0.8719, 0.674], ["O", 0.5315, 0.5213, 0.642], ["Ga", 0.1799, 0.0005, 0.941], ["O", 0.4507, 0.9627, 0.7074], ["O", 0.3602, 0.6769, 0.9631], ["Ti", 0.0159, 0.8471, 0.6676], ["O", 0.3205, 0.6592, 0.6424], ["Ti", 0.6805, 0.3311, 0.8911], ["Ti", 0.932, 0.1718, 0.6805], ["Ga", 0.4298, 0.4672, 0.7195], ["O", 0.9851, 0.7842, 0.8687], ["O", 0.1568, 0.822, 0.6413], ["O", 0.2594, 0.9299, 0.9121], ["O", 0.1743, 0.4427, 0.8013], ["Ti", 0.8389, 0.5371, 0.939], ["O", 0.5873, 0.883, 0.8449], ["Ga", 0.5241, 0.2626, 0.6671], ["O", 0.1839, 0.4849, 0.9145], ["O", 0.9721, 0.4837, 0.9643], ["O", 0.4634, 0.6982, 0.9097], ["O", 0.8319, 0.6638, 0.965], ["Ga", 0.1712, 0.2591, 0.9015], ["O", 0.0039, 0.0047, 0.9628], ["Ga", 0.256, 0.2707, 0.6726], ["O", 0.3896, 0.5977, 0.7469], ["Ti", 0.6772, 0.682, 0.6634], ["O", 0.749, 0.9014, 0.7955], ["O", 0.3595, 0.5567, 0.8517], ["O", 0.5033, 0.2072, 0.9105], ["O", 0.9759, 0.0106, 0.8394], ["O", 0.4703, 0.1196, 0.8092], ["Ga", 0.6404, 0.112, 0.7108], ["O", 0.4321, 0.3594, 0.7524], ["Ga", 0.5401, 0.6927, 0.8368], ["O", 0.9218, 0.5949, 0.6931], ["Ga", 0.8672, 0.0305, 0.941], ["O", 0.4197, 0.2976, 0.694], ["O", 0.1137, 0.062, 0.907], ["Ga", 0.5027, 0.8534, 0.9423], ["O", 0.0395, 0.0268, 0.7717], ["Ti", 0.8641, 0.4305, 0.6724], ["O", 0.2978, 0.0665, 0.7576], ["O", 0.2916, 0.4458, 0.6922], ["Ga", 0.6473, 0.9897, 0.8079], ["Ga", 0.1998, 0.5208, 0.6702], ["O", 0.9724, 0.7481, 0.7425], ["O", 0.3535, 0.3695, 0.9168], ["Ga", 0.4906, 0.3336, 0.9389], ["Ti", 0.6288, 0.8497, 0.8875], ["O", 0.653, 0.4011, 0.7933], ["O", 0.8461, 0.1615, 0.6432], ["O", 0.161, 0.893, 0.693], ["O", 0.6831, 0.3639, 0.6411], ["O", 0.9866, 0.2055, 0.917], ["Ti", 0.9989, 0.3644, 0.9343], ["O", 0.79, 0.922, 0.907], ["O", 0.5911, 0.155, 0.7481], ["O", 0.5212, 0.6076, 0.8014], ["O", 0.8358, 0.6799, 0.641], ["O", 0.6589, 0.3577, 0.9634], ["Ti", 0.6381, 0.2598, 0.8246], ["Ti", 0.0983, 0.6783, 0.7229], ["O", 0.9969, 0.6618, 0.9192], ["O", 0.6747, 0.8702, 0.9623], ["O", 0.6649, 0.8214, 0.6428], ["O", 0.2189, 0.6826, 0.6919], ["Ti", 0.7871, 0.6538, 0.7241], ["Ga", 0.55, 0.74, 0.7683], ["O", 0.3277, 0.8183, 0.8739], ["O", 0.1571, 0.8521, 0.9649], ["O", 0.347, 0.1895, 0.6428]]}, "structure_after_r2scan": {"lattice_angstrom": [[9.228, 5.328, 0.0], [-9.228, 5.328, 0.0], [0.0, 0.0, 45.223]], "sites_fractional": [["Si", 0.9997, 0.4991, 0.6049], ["Si", 0.1644, 0.833, 0.6069], ["Si", 0.9968, 0.9979, 0.6059], ["Si", 0.1681, 0.3325, 0.6059], ["Si", 0.3314, 0.6648, 0.6075], ["Si", 0.3336, 0.1673, 0.605], ["Si", 0.5052, 0.5031, 0.6061], ["Si", 0.6675, 0.8311, 0.6071], ["Si", 0.4954, 0.0007, 0.6089], ["Si", 0.6705, 0.3363, 0.6054], ["Si", 0.8328, 0.6652, 0.604], ["Si", 0.8346, 0.1659, 0.606], ["C", 0.1671, 0.6674, 0.5926], ["C", 0.3322, 0.9993, 0.5925], ["C", 0.1657, 0.1654, 0.5923], ["C", 0.335, 0.5003, 0.593], ["C", 0.4995, 0.8345, 0.5948], ["C", 0.5017, 0.3344, 0.5922], ["C", 0.6674, 0.6678, 0.5909], ["C", 0.8314, 0.9986, 0.5923], ["C", 0.6653, 0.1649, 0.5935], ["C", 0.8346, 0.5, 0.5911], ["C", 0.9999, 0.8333, 0.5921], ["C", 0.0014, 0.3326, 0.5919], ["Si", 0.1669, 0.667, 0.5507], ["Si", 0.3333, 0.9996, 0.5507], ["Si", 0.1663, 0.1663, 0.5504], ["Si", 0.3337, 0.5002, 0.5508], ["Si", 0.4999, 0.8339, 0.5514], ["Si", 0.5005, 0.3338, 0.5504], ["Si", 0.6665, 0.667, 0.5499], ["Si", 0.8326, 0.9993, 0.5505], ["Si", 0.6658, 0.1655, 0.5509], ["Si", 0.8334, 0.4998, 0.5498], ["Si", 0.0003, 0.8335, 0.5503], ["Si", 0.0004, 0.333, 0.5503], ["C", 0.1667, 0.5, 0.5365], ["C", 0.3333, 0.8333, 0.5365], ["C", 0.1667, 1.0, 0.5365], ["C", 0.3333, 0.3333, 0.5365], ["C", 0.5, 0.6667, 0.5365], ["C", 0.5, 0.1667, 0.5365], ["C", 0.6667, 0.5, 0.5365], ["C", 0.8333, 0.8333, 0.5365], ["C", 0.6667, 1.0, 0.5365], ["C", 0.8333, 0.3333, 0.5365], ["C", 0.0, 0.6667, 0.5365], ["C", 0.0, 0.1667, 0.5365], ["Si", 0.1667, 0.5, 0.4946], ["Si", 0.3333, 0.8333, 0.4946], ["Si", 0.1667, 1.0, 0.4946], ["Si", 0.3333, 0.3333, 0.4946], ["Si", 0.5, 0.6667, 0.4946], ["Si", 0.5, 0.1667, 0.4946], ["Si", 0.6667, 0.5, 0.4946], ["Si", 0.8333, 0.8333, 0.4946], ["Si", 0.6667, 1.0, 0.4946], ["Si", 0.8333, 0.3333, 0.4946], ["Si", 0.0, 0.6667, 0.4946], ["Si", 0.0, 0.1667, 0.4946], ["C", 0.1667, 0.6667, 0.4807], ["C", 0.3333, 0.0, 0.4807], ["C", 0.1667, 0.1667, 0.4807], ["C", 0.3333, 0.5, 0.4807], ["C", 0.5, 0.8333, 0.4807], ["C", 0.5, 0.3333, 0.4807], ["C", 0.6667, 0.6667, 0.4807], ["C", 0.8333, 0.0, 0.4807], ["C", 0.6667, 0.1667, 0.4807], ["C", 0.8333, 0.5, 0.4807], ["C", 0.0, 0.8333, 0.4807], ["C", 0.0, 0.3333, 0.4807], ["Si", 0.1667, 0.6667, 0.4389], ["Si", 0.3333, 0.0, 0.4389], ["Si", 0.1667, 0.1667, 0.4389], ["Si", 0.3333, 0.5, 0.4389], ["Si", 0.5, 0.8333, 0.4389], ["Si", 0.5, 0.3333, 0.4389], ["Si", 0.6667, 0.6667, 0.4389], ["Si", 0.8333, 0.0, 0.4389], ["Si", 0.6667, 0.1667, 0.4389], ["Si", 0.8333, 0.5, 0.4389], ["Si", 0.0, 0.8333, 0.4389], ["Si", 0.0, 0.3333, 0.4389], ["C", 1.0, 0.5, 0.4251], ["C", 0.1667, 0.8333, 0.4251], ["C", 0.0, 0.0, 0.4251], ["C", 0.1667, 0.3333, 0.4251], ["C", 0.3333, 0.6667, 0.4251], ["C", 0.3333, 0.1667, 0.4251], ["C", 0.5, 0.5, 0.4251], ["C", 0.6667, 0.8333, 0.4251], ["C", 0.5, 1.0, 0.4251], ["C", 0.6667, 0.3333, 0.4251], ["C", 0.8333, 0.6667, 0.4251], ["C", 0.8333, 0.1667, 0.4251], ["Si", 1.0, 0.5, 0.3833], ["Si", 0.1667, 0.8333, 0.3833], ["Si", 0.0, 0.0, 0.3833], ["Si", 0.1667, 0.3333, 0.3833], ["Si", 0.3333, 0.6667, 0.3833], ["Si", 0.3333, 0.1667, 0.3833], ["Si", 0.5, 0.5, 0.3833], ["Si", 0.6667, 0.8333, 0.3833], ["Si", 0.5, 1.0, 0.3833], ["Si", 0.6667, 0.3333, 0.3833], ["Si", 0.8333, 0.6667, 0.3833], ["Si", 0.8333, 0.1667, 0.3833], ["C", 0.1667, 0.6667, 0.3693], ["C", 0.3333, 0.0, 0.3693], ["C", 0.1667, 0.1667, 0.3693], ["C", 0.3333, 0.5, 0.3693], ["C", 0.5, 0.8333, 0.3693], ["C", 0.5, 0.3333, 0.3693], ["C", 0.6667, 0.6667, 0.3693], ["C", 0.8333, 0.0, 0.3693], ["C", 0.6667, 0.1667, 0.3693], ["C", 0.8333, 0.5, 0.3693], ["C", 0.0, 0.8333, 0.3693], ["C", 0.0, 0.3333, 0.3693], ["H", 0.1667, 0.6667, 0.3457], ["H", 0.3333, 0.0, 0.3457], ["H", 0.1667, 0.1667, 0.3457], ["H", 0.3333, 0.5, 0.3457], ["H", 0.5, 0.8333, 0.3457], ["H", 0.5, 0.3333, 0.3457], ["H", 0.6667, 0.6667, 0.3457], ["H", 0.8333, 0.0, 0.3457], ["H", 0.6667, 0.1667, 0.3457], ["H", 0.8333, 0.5, 0.3457], ["H", 0.0, 0.8333, 0.3457], ["H", 0.0, 0.3333, 0.3457], ["Si", 0.9954, 0.4955, 0.0007], ["Si", 0.1646, 0.8334, 0.0001], ["Si", 0.0007, 0.998, 0.9998], ["Si", 0.1662, 0.3373, 0.9999], ["Si", 0.3375, 0.6673, 0.9994], ["Si", 0.3317, 0.1637, 0.9995], ["Si", 0.4984, 0.497, 0.9995], ["Si", 0.6687, 0.8377, 0.9998], ["Si", 0.4973, 0.9993, 0.0001], ["Si", 0.6646, 0.3333, 0.9998], ["Si", 0.8334, 0.6654, 0.0003], ["Si", 0.8363, 0.1673, 0.9996], ["C", 0.1669, 0.6648, 0.0121], ["C", 0.332, 0.9997, 0.0143], ["C", 0.1666, 0.1678, 0.0127], ["C", 0.3346, 0.5007, 0.0137], ["C", 0.5007, 0.8338, 0.014], ["C", 0.4976, 0.331, 0.0136], ["C", 0.6655, 0.6671, 0.0125], ["C", 0.8353, 0.0006, 0.0137], ["C", 0.6676, 0.1669, 0.0127], ["C", 0.8316, 0.4987, 0.0145], ["C", 0.9983, 0.8323, 0.0144], ["C", 0.9994, 0.3326, 0.0145], ["Si", 0.1669, 0.6662, 0.055], ["Si", 0.3331, 0.0002, 0.0556], ["Si", 0.1667, 0.1669, 0.0552], ["Si", 0.3336, 0.5002, 0.0555], ["Si", 0.5, 0.8331, 0.0556], ["Si", 0.4992, 0.3325, 0.0555], ["Si", 0.6663, 0.6668, 0.0551], ["Si", 0.8337, 0.0, 0.0556], ["Si", 0.6671, 0.1669, 0.0551], ["Si", 0.8329, 0.4995, 0.0558], ["Si", 0.9995, 0.8332, 0.0557], ["Si", 0.9997, 0.3329, 0.0559], ["C", 0.1667, 0.5, 0.0695], ["C", 0.3333, 0.8333, 0.0695], ["C", 0.1667, 1.0, 0.0695], ["C", 0.3333, 0.3333, 0.0695], ["C", 0.5, 0.6667, 0.0695], ["C", 0.5, 0.1667, 0.0695], ["C", 0.6667, 0.5, 0.0695], ["C", 0.8333, 0.8333, 0.0695], ["C", 0.6667, 1.0, 0.0695], ["C", 0.8333, 0.3333, 0.0695], ["C", 0.0, 0.6667, 0.0695], ["C", 0.0, 0.1667, 0.0695], ["Si", 0.1667, 0.5, 0.1114], ["Si", 0.3333, 0.8333, 0.1114], ["Si", 0.1667, 1.0, 0.1114], ["Si", 0.3333, 0.3333, 0.1114], ["Si", 0.5, 0.6667, 0.1114], ["Si", 0.5, 0.1667, 0.1114], ["Si", 0.6667, 0.5, 0.1114], ["Si", 0.8333, 0.8333, 0.1114], ["Si", 0.6667, 1.0, 0.1114], ["Si", 0.8333, 0.3333, 0.1114], ["Si", 0.0, 0.6667, 0.1114], ["Si", 0.0, 0.1667, 0.1114], ["C", 0.1667, 0.6667, 0.1253], ["C", 0.3333, 0.0, 0.1253], ["C", 0.1667, 0.1667, 0.1253], ["C", 0.3333, 0.5, 0.1253], ["C", 0.5, 0.8333, 0.1253], ["C", 0.5, 0.3333, 0.1253], ["C", 0.6667, 0.6667, 0.1253], ["C", 0.8333, 0.0, 0.1253], ["C", 0.6667, 0.1667, 0.1253], ["C", 0.8333, 0.5, 0.1253], ["C", 0.0, 0.8333, 0.1253], ["C", 0.0, 0.3333, 0.1253], ["Si", 0.1667, 0.6667, 0.167], ["Si", 0.3333, 0.0, 0.167], ["Si", 0.1667, 0.1667, 0.167], ["Si", 0.3333, 0.5, 0.167], ["Si", 0.5, 0.8333, 0.167], ["Si", 0.5, 0.3333, 0.167], ["Si", 0.6667, 0.6667, 0.167], ["Si", 0.8333, 0.0, 0.167], ["Si", 0.6667, 0.1667, 0.167], ["Si", 0.8333, 0.5, 0.167], ["Si", 0.0, 0.8333, 0.167], ["Si", 0.0, 0.3333, 0.167], ["C", 1.0, 0.5, 0.1808], ["C", 0.1667, 0.8333, 0.1808], ["C", 0.0, 0.0, 0.1808], ["C", 0.1667, 0.3333, 0.1808], ["C", 0.3333, 0.6667, 0.1808], ["C", 0.3333, 0.1667, 0.1808], ["C", 0.5, 0.5, 0.1808], ["C", 0.6667, 0.8333, 0.1808], ["C", 0.5, 1.0, 0.1808], ["C", 0.6667, 0.3333, 0.1808], ["C", 0.8333, 0.6667, 0.1808], ["C", 0.8333, 0.1667, 0.1808], ["Si", 1.0, 0.5, 0.2227], ["Si", 0.1667, 0.8333, 0.2227], ["Si", 0.0, 0.0, 0.2227], ["Si", 0.1667, 0.3333, 0.2227], ["Si", 0.3333, 0.6667, 0.2227], ["Si", 0.3333, 0.1667, 0.2227], ["Si", 0.5, 0.5, 0.2227], ["Si", 0.6667, 0.8333, 0.2227], ["Si", 0.5, 1.0, 0.2227], ["Si", 0.6667, 0.3333, 0.2227], ["Si", 0.8333, 0.6667, 0.2227], ["Si", 0.8333, 0.1667, 0.2227], ["C", 0.1667, 0.6667, 0.2366], ["C", 0.3333, 0.0, 0.2366], ["C", 0.1667, 0.1667, 0.2366], ["C", 0.3333, 0.5, 0.2366], ["C", 0.5, 0.8333, 0.2366], ["C", 0.5, 0.3333, 0.2366], ["C", 0.6667, 0.6667, 0.2366], ["C", 0.8333, 0.0, 0.2366], ["C", 0.6667, 0.1667, 0.2366], ["C", 0.8333, 0.5, 0.2366], ["C", 0.0, 0.8333, 0.2366], ["C", 0.0, 0.3333, 0.2366], ["H", 0.1667, 0.6667, 0.2603], ["H", 0.3333, 0.0, 0.2603], ["H", 0.1667, 0.1667, 0.2603], ["H", 0.3333, 0.5, 0.2603], ["H", 0.5, 0.8333, 0.2603], ["H", 0.5, 0.3333, 0.2603], ["H", 0.6667, 0.6667, 0.2603], ["H", 0.8333, 0.0, 0.2603], ["H", 0.6667, 0.1667, 0.2603], ["H", 0.8333, 0.5, 0.2603], ["H", 0.0, 0.8333, 0.2603], ["H", 0.0, 0.3333, 0.2603], ["O", 0.6301, 0.5748, 0.7004], ["O", 0.1792, 0.2607, 0.7474], ["O", 0.6766, 0.4569, 0.9133], ["O", 0.5995, 0.1406, 0.8652], ["O", 0.1365, 0.8521, 0.8068], ["O", 0.2443, 0.7543, 0.7503], ["O", 0.1066, 0.1063, 0.6873], ["O", 0.8598, 0.1697, 0.9631], ["O", 0.8433, 0.3409, 0.9147], ["Ti", 0.4223, 0.9828, 0.8877], ["Ga", 0.0934, 0.9656, 0.8679], ["O", 0.9884, 0.9948, 0.6421], ["Ti", 0.1217, 0.7129, 0.8877], ["O", 0.8428, 0.6654, 0.8137], ["O", 0.8861, 0.7821, 0.691], ["Ga", 0.3474, 0.5007, 0.939], ["O", 0.3304, 0.1569, 0.9622], ["Ga", 0.8145, 0.6157, 0.8539], ["Ti", 0.944, 0.8795, 0.803], ["O", 0.488, 0.9893, 0.9645], ["O", 0.4764, 0.008, 0.6463], ["O", 0.5274, 0.8458, 0.7754], ["Ga", 0.2872, 0.587, 0.8796], ["Ti", 0.2608, 0.3344, 0.8286], ["Ga", 0.6963, 0.5371, 0.7891], ["O", 0.8099, 0.0432, 0.6981], ["O", 0.9922, 0.4897, 0.6409], ["O", 0.102, 0.5594, 0.8692], ["O", 0.1637, 0.2418, 0.8608], ["Ga", 0.2579, 0.1582, 0.7645], ["O", 0.5593, 0.9336, 0.9073], ["Ga", 0.1409, 0.8493, 0.7653], ["O", 0.7573, 0.1409, 0.8142], ["O", 0.0073, 0.3344, 0.6845], ["Ga", 0.2978, 0.022, 0.8183], ["O", 0.0754, 0.4614, 0.7433], ["O", 0.1672, 0.3645, 0.9639], ["O", 0.713, 0.6529, 0.7562], ["Ga", 0.4293, 0.9204, 0.7481], ["O", 0.294, 0.1982, 0.8076], ["O", 0.7345, 0.4143, 0.8554], ["O", 0.1738, 0.3296, 0.6428], ["Ga", 0.5954, 0.2679, 0.7547], ["O", 0.2845, 0.0151, 0.8592], ["O", 0.6885, 0.2288, 0.6879], ["Ti", 0.2137, 0.4284, 0.7599], ["O", 0.7333, 0.4343, 0.7371], ["O", 0.6794, 0.668, 0.8657], ["O", 0.4852, 0.4796, 0.963], ["Ga", 0.3164, 0.8403, 0.674], ["O", 0.5289, 0.519, 0.6422], ["Ga", 0.1888, 0.9843, 0.9402], ["O", 0.468, 0.9111, 0.7056], ["O", 0.3664, 0.6722, 0.9622], ["Ti", 0.0612, 0.9087, 0.675], ["O", 0.3226, 0.6599, 0.6438], ["Ti", 0.6819, 0.304, 0.8919], ["Ti", 0.9515, 0.1381, 0.6727], ["Ga", 0.455, 0.4293, 0.7182], ["O", 0.9943, 0.7586, 0.8686], ["O", 0.1614, 0.8369, 0.6433], ["O", 0.264, 0.9033, 0.9124], ["O", 0.1863, 0.3942, 0.8003], ["Ti", 0.8358, 0.5186, 0.9394], ["O", 0.5908, 0.8392, 0.8447], ["Ga", 0.5248, 0.2036, 0.6648], ["O", 0.1838, 0.4683, 0.9139], ["O", 0.969, 0.4687, 0.9644], ["O", 0.4646, 0.6552, 0.9068], ["O", 0.8322, 0.6511, 0.9643], ["Ga", 0.17, 0.2314, 0.9015], ["O", 0.0032, 0.9941, 0.963], ["Ga", 0.2812, 0.2577, 0.6713], ["O", 0.4086, 0.5518, 0.7468], ["Ti", 0.6889, 0.6688, 0.6625], ["O", 0.7637, 0.862, 0.7952], ["O", 0.3643, 0.518, 0.8504], ["O", 0.5018, 0.1819, 0.9107], ["O", 0.9913, 0.976, 0.8366], ["O", 0.4847, 0.07, 0.8114], ["Ga", 0.6559, 0.0663, 0.7077], ["O", 0.4475, 0.3108, 0.7508], ["Ga", 0.5495, 0.6497, 0.8369], ["O", 0.9196, 0.5355, 0.6967], ["Ga", 0.866, 0.0142, 0.9411], ["O", 0.4399, 0.2683, 0.692], ["O", 0.1176, 0.0359, 0.9063], ["Ga", 0.508, 0.8532, 0.9449], ["O", 0.0587, 0.9804, 0.7702], ["Ti", 0.8689, 0.3842, 0.6717], ["O", 0.3216, 0.0205, 0.76], ["O", 0.3132, 0.4247, 0.6918], ["Ga", 0.6583, 0.9461, 0.808], ["Ga", 0.2136, 0.4971, 0.67], ["O", 0.9877, 0.7019, 0.7433], ["O", 0.3499, 0.3459, 0.9171], ["Ga", 0.4908, 0.3152, 0.9383], ["Ti", 0.6284, 0.8077, 0.8881], ["O", 0.6591, 0.3504, 0.7936], ["O", 0.8445, 0.1672, 0.6422], ["O", 0.2008, 0.9026, 0.6955], ["O", 0.6812, 0.3422, 0.6418], ["O", 0.9902, 0.1864, 0.9173], ["Ti", 0.0031, 0.3485, 0.9352], ["O", 0.7881, 0.8946, 0.9082], ["O", 0.6084, 0.1065, 0.746], ["O", 0.5373, 0.5636, 0.8017], ["O", 0.8253, 0.6589, 0.6402], ["O", 0.6584, 0.3458, 0.9636], ["Ti", 0.6501, 0.216, 0.8255], ["Ti", 0.0961, 0.6172, 0.7248], ["O", 0.9953, 0.6331, 0.9184], ["O", 0.6769, 0.8651, 0.963], ["O", 0.6734, 0.814, 0.6435], ["O", 0.2147, 0.6482, 0.6925], ["Ti", 0.8052, 0.6106, 0.7228], ["Ga", 0.5687, 0.6959, 0.7684], ["O", 0.3326, 0.7874, 0.8746], ["O", 0.1562, 0.8381, 0.9649], ["O", 0.3427, 0.1742, 0.6415]]}, "definitions": "The barrier for holes is the channel's valence edge less the insulator's, and that for electrons is the insulator's conduction edge less the channel's. By our own rule, the glass's valence edge passes over one filled level for every 20 anions, which in oxides usually puts it 0.2 to 0.7 eV under the highest, and with nitrogen can put it further. Its conduction edge passes over up to as many empty levels that are spread over fewer than ten atoms.", "run_times": ["r²SCAN and HSE06 on the channel's crystal (8 atoms): 8 s on 16 vCPUs (Intel Xeon).", "melt, quench and vibrations of the glass with PET-MAD, 6 runs (116 atoms): 2,229 to 3,043 s each on 4 vCPUs (AMD EPYC).", "r²SCAN relaxation of the glass in the DFT code, 6 runs (116 atoms): 221 to 448 s each on 16 vCPUs (AMD EPYC).", "levels of the glass in the DFT code, once with HSE06 and twice with dielectric-dependent PBE0, 6 runs (116 atoms): 527 to 951 s each on 16 vCPUs (AMD EPYC, Intel Xeon).", "melt and quench of the insulator on the channel with PET-MAD, 10 runs (288 atoms): 1,259 to 1,752 s each on 16 vCPUs (AMD EPYC).", "r²SCAN relaxation of the stack in the DFT code, 10 runs (384 atoms): 227 to 689 s each on 16 vCPUs (AMD EPYC, Intel Xeon)."]}